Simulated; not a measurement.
{"formula": "La2Ni3IrGa4", "space_group": "P-4m2", "property": "Bader charges", "method": {"name": "r²SCAN, with Bader's analysis of the density", "program": "our DFT code", "known_error": "In our tests on over 100 crystals, our DFT code's and VASP's mean charges of an element differed by 0.01 e in the median, and by about 0.3 e at most, in perchlorates, where our DFT code's match a calculation with all the electrons."}, "notes": ["Sites are numbered by element in the order of the structure's list, and are given only where an element's atoms differ by 0.05 e or more.", "A Bader charge is not an oxidation state: in a salt it's usually smaller, and in an alloy it also counts how the atoms share the space.", "Our own script averages the atoms' charges, and gives any maximum of the density on a bond between two like atoms of a non-metal or metalloid to those atoms.", "Electrons between the atoms, as in an electride, count as an atom's unless the density has a maximum there.", "The values leave out spin–orbit coupling."], "structure": {"cell": {"a": 4.198, "c": 10.012}, "sites": [["La", "2g", 0, 0.5, 0.251], ["Ni", "1a", 0, 0, 0], ["Ni", "2g", 0, 0.5, 0.6261], ["Ir", "1b", 0.5, 0.5, 0], ["Ga", "1c", 0.5, 0.5, 0.5], ["Ga", "1d", 0, 0, 0.5], ["Ga", "2g", 0, 0.5, 0.8696]], "relaxed_in": "r²SCAN", "starting_structure": "a calculated one from the Alexandria database"}, "values": {"mean_charges_e": {"La": 1.54, "Ni": -0.59, "Ir": -1.22, "Ga": -0.02}, "charges_of_unlike_sites_e": {"Ni1": -0.29, "Ni2": -0.74, "Ga1": -0.09, "Ga2": -0.09, "Ga3": 0.05}, "mean_basin_volumes_Å3": {"La": 20.9, "Ni": 16.1, "Ir": 22.7, "Ga": 15.9}}, "ground_state": {"method": "r²SCAN", "program": "our DFT code", "energy_above_hull_meV_per_atom": 8, "magnetic_order": "none"}, "run_times": {"this_property": ["Our DFT code, r²SCAN single point with Bader charges (10 atoms, 486 k-points): 58 s on 4 vCPUs (AMD EPYC)."]}}